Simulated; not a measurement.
{"formula": "PaI3Cl", "space_group": "C2/m", "property": "refractive index and optical absorption", "method": {"name": "r²SCAN+rVV10 by independent particles, moved to HSE06's gap, without excitons, local fields, phonons or spin–orbit coupling", "program": "dft", "known_error": "We have no test on magnets, and in our tests on 54 other crystals with direct gaps over 1.2 eV, it missed the refractive index measured below the gap by 3% on average."}, "notes": ["Spin–orbit coupling, which is left out, splits a partly filled f shell, and may change the gap and this spectrum markedly.", "The onsets share the error of HSE06's gap. We have no test on such magnets, and in our tests on four magnetic dioxides of actinides HSE06 missed the measured gap by 0.3 eV on average.", "The remaining notes are on the crystal's structure and ground state.", "Few compounds of Pa have been made, so a missing competing phase is likelier than usual.", "A partly filled 5f shell has several states in r²SCAN, and a calculation can end in one that is up to 0.1 eV per atom above the lowest, with another gap and another ranking of the magnetic orders. An order of the 5f electrons can distort a crystal far more here than it really does: in our tests it strained a cubic one by 3.5%.", "r²SCAN puts the filled 5f levels of protactinium too high and the empty ones too low, so the real gap may be much wider than r²SCAN's, as it was by 1.5 to 2 eV in our tests of three dioxides.", "With spin–orbit coupling a gap in r²SCAN+rVV10 is usually too narrow, so it needn't be nearer the real one than the gap without.", "r²SCAN+rVV10 can choose the wrong magnetic order, or give one to a crystal that really has none."], "caution": "The crystal's structure or ground state is in some doubt; see the notes after the results.", "values": {"refractive_index_at_long_wavelengths": 1.94, "electronic_permittivity": 3.78, "refractive_index_at_589_nm": 2.0, "refractive_index_at_589_nm_by_polarisation": {"at 6° from c": 1.89, "along b": 1.95, "nearly perpendicular to the bc plane": 2.15}, "birefringence_at_long_wavelengths": 0.223, "birefringence_at_589_nm": 0.255, "abbe_number": 23, "onset_of_direct_absorption_at_1_per_μm_eV": 3.33, "onset_above_band_gap_eV": 0.44, "onset_of_direct_absorption_at_10_per_μm_eV": 4.62, "direct_absorption_at_589_nm_per_μm": 0, "efficiency_of_an_ideal_solar_cell_0.5_μm_thick_by_direct_absorption_percent": 1.2}, "structure": {"cell": {"a": 13.691, "b": 8.73, "c": 9.755, "beta": 133.2}, "sites": [["Pa", "4e", 0.25, 0.25, 0], ["I", "4i", 0.2177, 0, 0.1919], ["I", "8j", 0.0413, 0.2534, 0.3162], ["Cl", "4i", 0.2688, 0, 0.8483]], "relaxed_in": "r²SCAN+rVV10", "starting_structure": "a calculated one from the Alexandria database"}, "ground_state": {"method": "r²SCAN+rVV10", "program": "dft", "energy_above_hull_meV_per_atom": 62, "magnetic_order": "antiferromagnetic"}, "notes_on_the_results": {"notes": ["Every transition is moved up by 2.00 eV, which makes the least direct gap 2.89 eV, as in HSE06. That is also its band gap.", "The transition across r²SCAN+rVV10's least direct gap is forbidden or nearly so: its Kane energy 2|p|²/m is under 0.01 eV. No transition at that point up to 3.0 eV higher has a mean Kane energy of 1 eV.", "Direct absorption that is under 1 per μm, but can still matter in a thick piece, begins at the least direct gap of 2.89 eV.", "Some polarisation reaches 1 per μm at 3.29 eV, and at 4.28 eV all of them do, a spread of 0.98 eV. The first polarisation lies nearly perpendicular to the bc plane and the last along b, 90° apart. In between, the strongest absorption falls back to 0.12 per μm, at 3.97 eV.", "Up to 10 eV, the mean ε₂, smoothed by 0.1 eV, has peaks of 2.7 at 5.2 eV, 4.7 at 6.4 eV, 3.4 at 8.0 eV and 6.9 at 9.6 eV.", "Sunlight (AM1.5G) offers 2.5 mA/cm² above the band gap of 2.89 eV, of which a film 500 nm thick on a mirror, with no reflection at its front, absorbs 0.5. With only the radiative loss of a perfect absorber with that gap, a film's efficiency would be 1.2%. That is as uncertain as the absorption near the edge.", "The shift exceeds the gap that it corrects, so the strength of the absorption near the edge is uncertain. Where that absorption is strong, the index is uncertain too, even at long wavelengths. In a magnet one shift for all transitions is crude, and those within an ion's own shell, which colour many such crystals, are missing. Local fields would lower the index and the absorption most for light polarised perpendicular to its chains. With Pa, spin–orbit coupling could lower the edge by anything from almost nothing to about 1.2 eV, and no value from this spectrum is corrected for that. If p, d or f levels of Pa and I form a band edge, spin–orbit coupling mixes them, which can brighten a weak or forbidden transition, though not one that parity forbids, and can shrink the spread between polarisations. r²SCAN+rVV10 misplaces the f levels of Pa, so the transitions from or to them are unreliable.", "The remaining notes are on the crystal's structure and ground state.", "The crystal's relaxation began in space group Imma with 10 atoms in the primitive cell, and didn't keep that symmetry.", "The ground state's moments on protactinium are the spins alone, without the orbital moments that spin–orbit coupling brings. The real moments on protactinium, and their order, may be quite different, or they may vanish.", "The ground state's band edges weren't searched for again with spin–orbit coupling, so its gap with that may be too wide."]}, "run_times": {"this_property": ["HSE06 single point with band energies, 2 runs (20 atoms, 9 k-points, bands at 7 k-points, spin-polarised): 24 to 33 min each on 32 vCPUs (Intel Xeon).", "PBEsol+U single point, 2 runs (20 atoms, 4 k-points, spin-polarised): 59 s to 2.1 min each on 4 vCPUs (Intel Xeon).", "PBEsol+U search for the lowest filling of the orbitals (20 atoms, 4 k-points, spin-polarised, light settings): 6.6 min on 4 vCPUs (Intel Xeon).", "r²SCAN+rVV10 single point with independent-particle optics, 2 runs (20 atoms, 48 k-points, spin-polarised): 2.8 min (1 k-point for the optics, 84 empty bands) and 50 min (188 empty bands, k·p interpolation between the k-points) on 16 vCPUs (Intel Xeon).", "Together these used 45 vCPU-hours."]}}